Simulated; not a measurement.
{"film": "amorphous In–Ga oxide (In:Ga = 1:5)", "defect": "one added F", "series": "Added F atoms in amorphous In–Ga oxide (In:Ga = 1:5), from site to site", "method": "Plane-wave PAW DFT in our DFT code, at the one k-point (¼, ¼, ¼) and at the film's own fixed lattice. r²SCAN found the structures, with the middle of a smooth cutoff at 330 eV in the searches and then at 540 eV. HSE06, DD-PBE0 and HISS are single points at those structures, at 510 eV. DD-PBE0 has 1/ε∞ = 0.298 of exact exchange, by the film's calculated ε∞, and HISS is a double range-separated hybrid. An even number of electrons was relaxed without spin, and then tested for a lower magnetic state in r²SCAN, but not in the hybrids. \"HSE06, relaxed\" is no single point, but has each structure converged again in HSE06. At each charge DFT relaxed starting structures about the site. Where a first round of those gave a form of the wanted sort, with an even number of electrons, a learned potential proposed more. The lowest form of that sort was taken, which needn't be the lowest in the cell. Where hops were searched, it then settled, step by step, into any lower minimum that it reaches with its charge kept, either over less than 0.2 eV or, if that minimum is no hop away, by a way no higher than its lowest hop. The film wasn't annealed about it. Only the ion F⁻ was searched, between the film's atoms or in the place of an O that it pushes out. The first starts lay within about 3.5 Å of the chosen O, and were followed wherever they relaxed to. A formation energy has the Fermi level at the same method's conduction edge, counts F from ½F₂ at rest, and has Kumagai and Oba's correction for a charge's images. The edges are from a 2×2×2 mesh through Γ. Electrons that spread over more than a quarter of the atoms are the band's, and give no value. Atoms' charges and spins, lengths and harmonic wavenumbers are r²SCAN's, the last with all but the defect's own atoms held. A free energy adds the ideal gases, those atoms' modes and an O₂'s spin states, less the chosen O's three modes for each O of the film that those atoms include or replace, and no other change in the film's vibrations or edges. To see whether the glass itself had relaxed, each of r²SCAN's forms was undone and relaxed, which can miss a gain. A form one hop away wasn't, and may include one. It's the end of a hop that was recorded, and others may end lower. In, Ga and Zn count as bonded to O, F or N within 2.65, 2.35 and 2.5 Å, and to Cl within 0.35 more. Two anions are bonded within 2.1 Å, or 2.3 with Cl. A metal's count of O leaves out an added O₂. Its bond to O is broken or made if it passes that length by 0.15 Å on both sides. Coordinates are in Å from the middle of the defect's anions, or from the O that has most of a lone hole, as are a form's distances to the chosen site and to other forms. The film's change leaves out any atom that is added or taken out, with its bonds.", "film's_making": "The film is modelled by 8 cubic, periodic and stoichiometric cells of 180 atoms, with no surface and no hydrogen of their own. A learned potential cooled each from a melt, at 10 K/ps from 1,900 to 700 K, at no pressure. r²SCAN relaxed the cells to zero pressure, though a cube keeps a shear stress of about 1 GPa, and aged them: it put a vacancy (neutral, and +2) or a proton at each O, or a hydride beside each metal atom, relaxed, undid that and relaxed again, and kept any form that was over 0.04 eV lower with no O–O or metal–metal bond. A wider search can still find lower ones. A sputtered or ALD film isn't made so, and its structure may differ.", "known_errors": "At 30 sites of ten such defects in three compositions, r²SCAN's search was repeated with up to twice the starts and other random shakes. Of their 55 forms, 51 kept their energy within 0.05 eV. The other four differed by 0.3 to 0.5 eV (20 to 35% of r²SCAN's mean gap), two each way, so a search can miss a lower form. In cells four times as large, relaxed again in r²SCAN at the lower cutoff and with no new search, 55 formation energies moved by 0.13 eV, and 39 levels by 0.12 (root mean squares; both about 9% of that gap). Those of charged added O, of two holes and of two trapped electrons moved by up to 0.5. At the same structures, 16 r²SCAN levels differed in VASP by 0.04 eV, and 47 formation energies by 0.08 (root mean squares; 3 and 6% of that gap).", "lab_check": "No energy or level of this defect in an amorphous film was compared with a measurement, so those and their trends with composition are unchecked. In crystals, the enthalpies of making ZnF₂ and GaF₃ from their metals' oxides and F₂, with O₂ given off, were compared with measured ones, at 298 K and with r²SCAN's harmonic modes. HSE06's were 2.5% off (0.05 eV for each F; a root mean square), within our bar of 0.2 eV, r²SCAN's and DD-PBE0's 3%, and HISS's 6%. HSE06's gap of amorphous InGaZnO₄ is 21% under measured ones, and DD-PBE0's and HISS's are 8 to 9% over.", "cell": {"atoms": "In12 Ga60 O108", "side_Å": 12.97, "film's_density_g/cm³": 5.5}, "site": "cell 1, site 81, an O that was chosen at random, apart from its cell's others", "cell's_gap_eV": {"r²SCAN": 2.09, "HSE06": 3.2, "DD-PBE0": 4.38, "HISS": 4.18, "HSE06, relaxed": 3.23}, "calculated_static_permittivity_in_the_correction": 11.8, "charges": [{"charge": "−1", "starting_structures": "45", "it_is": "a fluoride ion", "its_anions": [{"atom": "F", "its_metals_(and_how_many_O_each_has)": "Ga at 1.96 Å (5 O), In at 2.23 Å (6 O)", "Bader_charge_e": -0.81}], "from_the_chosen_site_Å": 2.21, "film's_change": {"furthest_move": "O by 0.58 Å", "move_over_0.5_Å": "1 O"}, "atoms_within_3.5_Å_xyz": "F 0.00 0.00 0.00; Ga -1.56 0.98 0.67; In -0.49 -1.72 -1.34; Ga 1.30 0.89 1.91; O 2.02 1.49 -0.04; O -2.35 -0.16 -0.85; O 1.95 -0.82 1.41; O -0.28 0.00 -2.61; O -1.39 -0.06 2.24; In 2.57 -0.43 -0.63; O -0.05 2.22 1.63; O -1.40 2.24 -0.83; O -0.10 -2.73 0.46; O 1.59 -1.86 -1.78; Ga 0.99 -2.27 1.82; In 0.63 3.00 -0.56; Ga -1.80 1.04 -2.35", "its_own_atoms'_wavenumbers_cm⁻¹": [396, 338, 255], "formation_energy_eV": {"r²SCAN": -3.3, "HSE06": -3.24, "DD-PBE0": -3.82, "HISS": -3.91, "HSE06, relaxed": -3.27}, "of_which_the_images'_correction_in_r²SCAN_eV": 0.12, "to_add_for_a_free_energy_eV": {"against": "1 bar of F₂", "100 °C": 0.34, "250 °C": 0.47}}], "note_on_the_runs": "A run of rough relaxations has up to four, with the time of all and the steps of the longest.", "run_times": ["rough r²SCAN relaxations of a search, in our DFT code, 13 runs (180 to 181 atoms): 164 to 961 s each on 4 vCPUs (AMD EPYC, Intel Xeon).", "relaxations with a learned potential, and not DFT (181 atoms): 8 s on one shared H100.", "r²SCAN relaxation and single point, in our DFT code (181 atoms): 407 s on 8 vCPUs (Intel Xeon).", "single points in HSE06, DD-PBE0, HISS, with the search for lower states, in our DFT code (181 atoms): 75 s on one H100.", "HSE06 relaxation and single point, in our DFT code (181 atoms): 24 s on one H100.", "r²SCAN force constants by finite differences, in our DFT code, 2 runs (180 to 181 atoms): 246 to 388 s each on 8 vCPUs (AMD EPYC, Intel Xeon).", "the molecule F₂ in each method, with its modes, in our DFT code (2 atoms): 280 s on 8 vCPUs (Intel Xeon).", "rough r²SCAN relaxations of a search, in our DFT code (180 atoms): 7 s on one H200.", "r²SCAN relaxation and single point, in our DFT code (180 atoms): 11 s on one H200.", "single points in HSE06, DD-PBE0, HISS, with the search for lower states, in our DFT code (180 atoms): 41 s on one H200.", "HSE06 relaxation and single point, in our DFT code (180 atoms): 24 s on one H200.", "single points in r²SCAN, HSE06, DD-PBE0, HISS, with the search for lower states, in our DFT code (180 atoms): 135 s on one H200.", "single points in HSE06, with the search for lower states, in our DFT code (180 atoms): 35 s on one H200."]}